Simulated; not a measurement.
{"formula": "Rb3NpS4", "space_group": "P2/c", "property": "effective masses", "method": {"name": "r²SCAN+rVV10 without spin–orbit coupling or phonons, as the bare bands' conductivity masses, averaged over each edge's carriers at 300 K", "program": "The DFT code and BoltzTraP2 26.3.1"}, "notes": ["A carrier's mass is the harmonic mean over directions.", "The distance to the next band is the least at one k-point, among the states within 0.1 eV of the edge.", "The moments are held in their order, which a real crystal may have lost at 300 K. Another order, even of nearly the same energy, can halve or double a heavy mass.", "Values are capped at 50 mₑ. A heavier mass is only rough, and the interpolation's noise can make it far too light.", "In reality an actinide's 5f bands are much changed by spin–orbit coupling and by correlation, which are left out, so the figures for any edge that is made of them are only a rough guide.", "The remaining notes are on the crystal's structure and ground state.", "A partly filled 5f shell has several states in r²SCAN, and a calculation can end in one that is up to 0.1 eV per atom above the lowest, with another gap and another ranking of the magnetic orders.", "The ground state's moments on neptunium are the spins alone, without the orbital moments that spin–orbit coupling brings. The real moments on neptunium, and their order, may be quite different, or they may vanish.", "r²SCAN puts the filled 5f levels of neptunium too high and the empty ones too low, so the real gap may be much wider than r²SCAN's.", "r²SCAN+rVV10 can choose the wrong magnetic order, or give one to a crystal that really has none."], "caution": "Some of these results are doubtful; see the notes after them.", "values": {"electron_mass_mₑ": 4.4, "electron_masses_by_direction_mₑ": {"along c": 1.8, "along b": 8.7, "normal to the bc plane": "over 50"}, "electron_density_of_states_mass_mₑ": 3.8, "effective_density_of_conduction_states_at_300_K_per_cm3": 1.8e+20, "distance_to_the_next_conduction_band_of_its_spin_eV": 0.15, "hole_mass_mₑ": 8.3, "hole_masses_by_direction_mₑ": {"along c": 2.8, "along b": "over 50", "normal to the bc plane": "over 50"}, "hole_density_of_states_mass_mₑ": 10, "effective_density_of_valence_states_at_300_K_per_cm3": 8.2e+20, "distance_to_the_next_valence_band_of_its_spin_eV": 0.0}, "structure": {"cell": {"a": 8.036, "b": 9.012, "c": 7.219, "beta": 109.18}, "sites": [["Rb", "2e", 0, 0.1071, 0.25], ["Rb", "2e", 0, 0.6128, 0.25], ["Rb", "2f", 0.5, 0.3902, 0.25], ["Np", "2f", 0.5, 0.8858, 0.25], ["S", "4g", 0.2864, 0.3119, 0.5524], ["S", "4g", 0.3186, 0.0985, 0.0023]], "relaxed_in": "r²SCAN+rVV10", "starting_structure": "a calculated one from the Alexandria database"}, "ground_state": {"method": "r²SCAN+rVV10", "program": "dft", "energy_above_hull_meV_per_atom": 44, "magnetic_order": "antiferromagnetic", "kind_of_order_is_decided_in_this_method": false}, "notes_on_the_results": {"notes": ["Electrons: 1.78 mₑ along c, 8.73 along b and 14000 normal to the bc plane, with a harmonic mean of 4.43. Their density-of-states mass, with all bands and valleys, is 3.79 mₑ. At the edge's own wavevector, the next band of its spin lies 0.28 eV higher. Among the states within 0.1 eV of the edge, that vertical distance falls to about 0.15 eV.", "Holes: 2.83 mₑ along c, 130 along b and over 2400 normal to the bc plane, with a harmonic mean of 8.29. Their density-of-states mass, with all bands and valleys, is 10.2 mₑ. At the edge's own wavevector, the next band of its spin lies 0.24 eV lower. Among the states within 0.1 eV of the edge, that vertical distance falls to zero.", "The gap of these bands, 0.65 eV, is well under HSE06's, 1.15, so their edges may be other states than the real ones, or have other shapes.", "The magnetic cell is twice as large as the crystal's primitive cell. That folds the bands, so the next band can be the same one, brought from another wavevector.", "The remaining notes are on the crystal's structure and ground state.", "The magnetic order is undecided, since the lowest states are too close to rank with confidence.", "The ground state's band edges weren't searched for again with spin–orbit coupling, so its gap with that may be too wide."], "on_the_method": {"known_error": "We have no test on magnets or on bands as narrow as its electrons' and holes', whose masses depend strongly on the functional, and whose real carriers often hop as small polarons."}}, "run_times": {"this_property": ["r²SCAN+rVV10 single point with band energies, 7 runs (32 atoms, 40 k-points, spin-polarised): from 91 s (bands at 1 k-point) to 17 min (bands at 320 k-points) on 16 vCPUs, summing to 52 min.", "BoltzTraP2, band interpolation and Boltzmann transport (32 atoms, 18 bands, 673 irreducible k-points): 11 s on 4 vCPUs (Intel Xeon).", "Together these used 14 vCPU-hours."]}}